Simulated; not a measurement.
{"formula": "ZnRhF6", "space_group": "R-3", "property": "lattice thermal conductivity", "of": {"temperature_K": 600}, "method": {"name": "the phonons' Boltzmann equation with three-phonon, four-phonon and isotope scattering but none by spins, and wave-like tunnelling between branches, on forces from r²SCAN", "program": "The DFT code, phono3py 4.13 and FourPhonon 1.3, with our own scripts for the force constants", "known_error": "Our test against measurement left out runs that failed such a check."}, "notes": ["The crystal is taken as perfectly ordered, and any mixing of its elements on one kind of site, as in a solid solution, would usually lower the conductivity, and greatly if their masses differ widely.", "The forces are those of the ferromagnetic state that was calculated, at 0 K. Heat that the spins carry is left out, and so is their scattering of phonons. That scattering would lower the lattice's part, above all where the spins are disordered. In our test at 300 K, MnF₂, MnO and MnTe, and NiO and Fe₂O₃ with a U, came out at 0.7 to 1.4 times their measured conductivities, but Cr₂O₃ at 3.4 times.", "Wavevectors q are in the reciprocal axes of the conventional cell.", "The remaining notes are on the crystal's structure and ground state.", "r²SCAN can choose the wrong magnetic order, or give one to a crystal that really has none."], "caution": "Some of these results are doubtful; see the notes after them.", "values": {"conductivity_W_per_m_K": null}, "structure": {"cell": {"a": 4.978, "c": 13.664}, "sites": [["Zn", "3a", 0, 0, 0], ["Rh", "3b", 0, 0, 0.5], ["F", "18f", 0.0118, 0.3628, 0.2486]], "relaxed_in": "r²SCAN", "starting_structure": "a calculated one from the Materials Project"}, "ground_state": {"method": "r²SCAN", "program": "dft", "energy_above_hull_meV_per_atom": 0, "magnetic_order": "ferromagnetic", "kind_of_order_is_decided_in_this_method": false}, "notes_on_the_results": {"notes": ["The conductivity isn't settled, since the fitted force constants miss the cubic forces by 27.5%, where the limit is 25%. That is a failure of the fit, which in a magnet or a metal can come of the electrons changing their state as the atoms move.", "Its phonons' widths are on average 10.5% of their frequencies, where we trust this perturbation theory only up to 8%. The solution itself came to 2.29 W/(m K), as a mean over directions. That and the figures below may be far off, and count as no values. In our tests, crystals that were too anharmonic mostly came out at 0.4 to 0.9 times their measured conductivities, but CuI at 4 times. The force constants were fitted to the forces in 170 randomly displaced supercells, with Born charges found by perturbation theory with PBEsol+U, on the crystal as relaxed in that, with a U of 3.5 eV on Rh.", "By direction, the solution came to 2.09 W/(m K) in the plane of a and b, and 2.69 along c.", "The heat capacity is 3.23 MJ/(m³ K). In displacements as large as classical thermal motion's, the cubic forces are 28% of the harmonic ones. The strongest bonds set that figure, which says little of a loosely held atom. Over all the modes, most of which carry little heat, the phonons' widths are on average 10.5% of their frequencies. Four-phonon collisions make 20% of the scattering of those that carry the heat.", "Half of the heat is carried by phonons below 58 cm⁻¹, and nine tenths below 173, in a spectrum that reaches 661. Half is carried by free paths of over 6.1 nm, in modes that hold 1.6% of the heat capacity. Half is carried by phonons that are faster than 2.8 km/s, and half by those that live longer than 2.2 ps. These medians follow whichever modes still carry the heat, so more scattering can raise them.", "By frequency, in steps of 50 cm⁻¹ from zero, the shares of the heat are 41, 41, 6, 3, 1, 2 and 1%, with 5% above 350. By branch, counted from the lowest at each wavevector, the first 6 carry 36, 30, 18, 2, 1 and 2%, and the other 18 together 11%.", "These are the 8 modes with the largest shares of the heat on this mesh of 1,089 wavevectors, each with its number of equivalent wavevectors, its frequency, speed and lifetime, and their joint share: branch 1 at q = (1/11, 0, 0), ×6, 18 cm⁻¹, 3.6 km/s, 20 ps, 5.8%; branch 2 at q = (1/11, 0, 0), ×6, 18 cm⁻¹, 3.9 km/s, 14 ps, 4.6%; branch 3 at q = (1/11, 0, 0), ×6, 28 cm⁻¹, 4.6 km/s, 5.8 ps, 2.7%; branch 2 at q = (0, 1/11, 1/3), ×6, 24 cm⁻¹, 2.9 km/s, 8.7 ps, 1.7%; branch 3 at q = (0, 0, 1/3), ×2, 36 cm⁻¹, 4.4 km/s, 8.2 ps, 1.6%; branch 1 at q = (0, 1/11, 1/3), ×6, 21 cm⁻¹, 2.4 km/s, 11 ps, 1.4%; branch 1 at q = (2/11, 0, 0), ×6, 36 cm⁻¹, 3.5 km/s, 6.3 ps, 1.3%; branch 3 at q = (1/11, 0, 1/3), ×6, 46 cm⁻¹, 4.2 km/s, 3.3 ps, 1.3%. The modes nearest Γ also stand for the longer waves that the mesh misses, so their shares, and those of the lowest frequencies, depend on the mesh. The four-phonon rates are sampled at random, so the lifetime and share of a mode that is scattered mostly that way can be far off.", "It would be 19% higher without four-phonon scattering, the same with one isotope of each element, and 1% higher by relaxation times. Tunnelling between modes gives 26% of it, or 0.59 W/(m K), which is left out of the shares of the heat above. Our own correction for the longest sound waves, which phono3py's mesh samples poorly, gives 7% of the conductivity. In grains of 100 nm, whose walls scatter every phonon, it is 2.09 W/(m K), or 91% as much. Of the heat in those grains, tunnelling aside, half is carried below 64 cm⁻¹ and nine tenths below 213, and the lowest three branches carry 82%. With the bulk crystal's tunnelling, the conductivity within such a grain is 1.90 W/(m K) along a, 1.90 along b and 2.47 along c. Tunnelling isn't calculated again for the mean values without four-phonon scattering, with one isotope of each element and in grains, but is held at 0.59 W/(m K).", "By the fitted force constants, the lowest optical mode at Γ is 136 cm⁻¹, with 100% of its kinetic energy on F; and the lowest mode of the waves that double the cell, at q = (0, 1/2, 1), is 65 cm⁻¹, with 38% of its kinetic energy on Rh, 31% on F and 31% on Zn.", "At 600 K its phonons are strongly damped. Heat then also shifts their frequencies, which is left out, and can change the value by a third or more.", "A separate calculation of its harmonic spectrum, by frozen waves, found no imaginary mode at its own wavevectors.", "The remaining notes are on the crystal's structure and ground state.", "The magnetic order is undecided, since the lowest states are too close to rank with confidence.", "The gap depends on the order: in r²SCAN and on the same k-points, another state, with opposed spins and no net moment, has a gap that is 0.06 eV wider.", "Without a U, the gap in r²SCAN of a compound with moments on an open d shell can be several times too narrow.", "The ground state leaves out spin–orbit coupling, which is strong on Rh, and can change or remove the moments, and with them the order and any gap."]}, "run_times": {"this_property": ["Drawing of randomly displaced supercells: 1 s on 4 vCPUs (Intel Xeon).", "r²SCAN single point, 174 runs (spin-polarised): from 25 s (24 atoms, 60 k-points) to 3.6 min (40 atoms, 98 k-points) on 16 vCPUs (AMD EPYC), summing to 3.4 h.", "PBEsol+U single point, 6 runs (8 atoms, spin-polarised): from 5 s (4×4×4 k-mesh, light settings) to 13 s (8×8×8 k-mesh) on 4 vCPUs (AMD EPYC), summing to 46 s.", "PBEsol+U search for the lowest filling of the orbitals, 2 runs (8 atoms, 3×3×3 k-mesh, spin-polarised, light settings): 3 to 13 s each on 4 vCPUs (AMD EPYC).", "PBEsol+U relaxation (8 atoms, 6×6×6 k-mesh, spin-polarised, 6 steps): 15 s on 4 vCPUs (AMD EPYC).", "PBEsol+U single point with band energies (8 atoms, 432 k-points, bands at 247 k-points, spin-polarised): 11 s on 16 vCPUs (AMD EPYC).", "PBEsol+U single point with band energies (8 atoms, 432 k-points, bands at 41 k-points, spin-polarised): 13 s on 4 vCPUs (AMD EPYC).", "PBEsol+U DFPT permittivity and Born charges with their ground state (8 atoms, 6×6×6 k-mesh, 6×6×6 k-mesh for the field's response in a reduced basis, 8×8×8 k-mesh for the sum of the electric susceptibility, spin-polarised): 1.8 min on 16 vCPUs (AMD EPYC).", "phono3py and FourPhonon, phonon Boltzmann transport with three-phonon scattering and randomly sampled four-phonon processes, after a fit of force constants to given forces (8 atoms, 1,089 three-phonon q-points): 3.3 min on 16 vCPUs (AMD EPYC).", "Together these used 56 vCPU-hours."]}}